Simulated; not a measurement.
{"formula": "Mg2(BO3)F", "space_group": "Pnma", "property": "point defect", "of": {"defect": "Mg vacancy", "site": ["Mg", "4c", 0.1345, 0.25, 0.57]}, "method": {"name": "DD-RSH-CAM supercell at one k-point, with the atoms held where r²SCAN left them after a search in PBEsol, and corrected for its size", "program": "VASP 6.6.1, with our DFT code for the band gap and the permittivities, and pydefect 0.10.1 for the correction"}, "notes": ["Only the nearest neighbours are listed, so longer bonds may be left out.", "In our tests on nine oxides of Zn, Cd or main-group metals, DD-RSH-CAM's gap was always wider than the measured one, by 0.7 eV on average. So this gap may be too wide, and levels may lie nearer one edge or both than is given.", "The remaining notes are on the crystal's structure and ground state.", "The gap in r²SCAN is typically 20 to 30% too narrow, by our tests."], "caution": "Some of these results are doubtful; see the notes after them.", "structure": {"cell": {"a": 9.328, "b": 3.091, "c": 9.41}, "sites": [["Mg", "4c", 0.1017, 0.25, 0.1813], ["Mg", "4c", 0.1345, 0.25, 0.57], ["B", "4c", 0.173, 0.25, 0.87], ["O", "4c", 0.0285, 0.25, 0.8571], ["O", "4c", 0.2387, 0.25, 0.0025], ["O", "4c", 0.2569, 0.25, 0.7483], ["F", "4c", 0.0081, 0.25, 0.39]], "relaxed_in": "r²SCAN", "starting_structure": "a measured one from the Crystallography Open Database"}, "values": {"host_band_gap_eV": 9.27, "stable_charges": null, "transition_levels": [{"charges": "+2/+1", "above_valence_band_eV": null, "below_conduction_band_eV": null}, {"charges": "+1/-1", "above_valence_band_eV": null, "below_conduction_band_eV": null}, {"charges": "-1/-2", "above_valence_band_eV": 3.66, "below_conduction_band_eV": 5.61}]}, "ground_state": {"method": "r²SCAN", "program": "our DFT code", "energy_above_hull_meV_per_atom": 4, "magnetic_order": "none"}, "notes_on_the_results": {"notes": ["Charges from +2 to −2 were calculated, in a supercell of 112 atoms whose images lie 11.2 Å apart. There, at one mean-value k-point, away from Γ, VASP relaxed 35 defect structures with PBEsol, and then, with r²SCAN, the best at each charge that the defect held. A relaxation stops, often at its first step in the second functional, once it is predicted to gain under 4 meV more in the first or 8 meV in the second, and that gain is counted. One that runs out of steps may have up to 50 meV left. The size correction (after Kumagai and Oba) uses a static permittivity of 5.9 to 9.1 by axis. Of two sites it is on the one that is lowest at a charge of −2, by 1.19 eV in PBEsol. Its other charges were started only there, and on another site its levels may differ.", "VASP then ran DD-RSH-CAM on five of the defect's structures and on the perfect cell, with the atoms held. Those are the states that were stable in r²SCAN or might become so, and the hybrid hasn't tested any other charge. The valence-band top is the perfect cell's highest level, moved by r²SCAN's step from its k-point to the true top, and the gap of 9.3 eV is DD-RSH-CAM's by our DFT code. DD-RSH-CAM's share of exact exchange falls from 100% at short range to 39% at long range, which is the inverse of the crystal's electronic permittivity, and is half way between at 0.3 Å.", "As the Fermi level rises through the gap, the defect's charge seems to go from +2 to +1, then −1, then −2. (+2/+1) isn't settled, and came out 1.91 eV above the valence-band top and 7.36 eV below the conduction-band bottom. (+1/−1) isn't settled: at a charge of 0, a further hole may well be held like the one before it, but this method can't show by how much. Whatever that state's energy, the charges +1 and −1 cross 2.01 eV above the valence-band top and 7.26 eV below the conduction-band bottom, so the acceptor level is at least that deep. The charge of +1 may not be stable at all, since the state at a charge of 0 may lie lower. (−1/−2) lies 3.66 eV above the valence-band top and 5.61 eV below the conduction-band bottom.", "Counting from the valence-band top, the study from r²SCAN's energies, in HSE06's gap of 6.5 eV, has (0/−1) not settled; (−1/−2) at 2.82 eV. That puts (−1/−2) 3.72 eV below HSE06's conduction-band bottom. That study's energy at a charge of −1 isn't plain r²SCAN's, whose self-interaction tends to spread a carrier. The trapped hole's energy is taken from its orbital, as calculated in the same structure without that carrier.", "At a charge of −2, its 3 nearest O (at first 2.04 Å away) move about 0.2 Å outwards, and its 3 nearest F (at first 2.07 Å away) move about 0.25 Å outwards. At a charge of −1, with one unpaired electron and 80% of the atoms' spin on one O, its 3 nearest O (at first 2.04 Å away) move about 0.2 Å outwards, and its 3 nearest F (at first 2.07 Å away) move about 0.2 Å outwards. At a charge of +1, with one unpaired electron and 70% of the atoms' spin on one O, one O atom nearby moves 1.7 Å, and then has 1 O at 1.36 Å. At a charge of +2, one O atom nearby moves 2.2 Å, into the empty site, and then has 2 O at 1.47 Å.", "At a charge of +1, DD-RSH-CAM leaves a force of 3.3 eV/Å, net of any in the perfect cell, on an atom, so that state might gain up to some tenths of an eV by relaxing. With self-interaction taken out, the study in r²SCAN traps a hole 2.82 eV from the valence-band top, at a charge of −1. Methods can differ by half an eV or more on such a carrier, even on one structure.", "At a charge of 0 at least one starting structure didn't settle, or rearranged the whole cell, and is left out. At a charge of 0 or above, the vacancy's holes can bond the anions around it in many ways. So further starting structures brought those anions together, or moved one towards the empty site. The most promising new structures, if any, were also relaxed in r²SCAN, and count where it finds them clearly lower. A still lower one isn't ruled out."], "on_the_method": {"known_error": "This sort of defect wasn't checked systematically, but donors' levels deeper than 0.1 eV were 0.4 eV from measured ones on average, and anion vacancies' 0.2 eV."}}, "run_times": {"this_property": ["Our DFT code, r²SCAN DFPT permittivity and Born charges with their ground state (28 atoms, 32 k-points, further k-points of its own for the field's response): 15 s on 16 vCPUs (AMD EPYC).", "Our DFT code, RPA@r²SCAN dielectric matrix at one q-point with its ground state (28 atoms, 3 k-points, 1,132 empty bands, 150 eV screening cutoff): 23 s on 16 vCPUs (AMD EPYC).", "Our DFT code, DD-RSH-CAM single point (28 atoms, 24 k-points): 58 s on 16 vCPUs (AMD EPYC).", "Our DFT code, DD-RSH-CAM's screened stand-in single point with band energies (28 atoms, 24 k-points, bands at 2 k-points): 1.7 min on 16 vCPUs (AMD EPYC).", "Our DFT code, r²SCAN single point (28 atoms, 32 k-points): 9 s on 4 vCPUs (AMD EPYC).", "Our DFT code, HSE06 single point with band energies (28 atoms, 24 k-points, bands at 2 k-points): 66 s on 16 vCPUs (AMD EPYC).", "Our DFT code, r²SCAN single point with band energies (28 atoms, 108 k-points, bands at 4 k-points): 21 s on 4 vCPUs (AMD EPYC).", "Our DFT code, r²SCAN DFPT Γ-point phonons, permittivity and Born charges with their ground state (28 atoms, 32 k-points, further k-points of its own for the field's response): 67 s on 16 vCPUs (AMD EPYC).", "pydefect, finite-size charge corrections, 38 runs: 2 to 3 s each on 4 vCPUs (AMD EPYC), summing to 95 s.", "Its runs, timed or not, include those on the perfect crystal, and the semilocal search for the defect's structures."]}}